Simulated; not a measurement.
{"formula": "Tl3CuNb2Se12", "space_group": "P2_1/c", "property": "relaxed structure and ground state", "method": {"name": "PBE+D3", "program": "dft", "in_general": "The crystal is relaxed with density functional theory in a plane-wave PAW code, using PBE+D3, with spin. That is PBE, a GGA functional, with the D3(BJ) correction for dispersion forces. DFT starts from a learned potential's guess (PET-MAD or PET-OMat) where that lies near the starting structure, and from the starting structure too where the guess goes far. A few collinear magnetic orders are tried wherever a moment survives, and the relaxation keeps the starting symmetry unless such an order lowers it. All this is at 0 K, for perfectly ordered crystals, without zero-point energy, spin–orbit coupling or a Hubbard U.", "caveats": ["Spin–orbit coupling, which is left out, may narrow or close this gap. In our tests on 202 insulators with thallium, pooled over methods from PBE and r²SCAN to hybrids and G₀W₀, it took 0.15 eV off the gap in the median, and up to 1.0."]}, "caution": "Some of these results are doubtful; see the notes after them.", "values": {"volume_Å3_per_atom": 26.44, "density_g_per_cm3": 6.32, "formation_energy_eV_per_atom": -0.43, "band_gap_eV": 0.92, "least_direct_gap_eV": 0.96, "magnetic_order": "none"}, "structure": {"cell": {"a": 9.57, "b": 13.286, "c": 16.99, "beta": 118.2}, "sites": [["Tl", "4e", 0.1107, 0.0906, 0.2351], ["Tl", "4e", 0.2436, 0.5768, 0.9949], ["Tl", "4e", 0.3281, 0.1118, 0.851], ["Cu", "4e", 0.102, 0.1878, 0.4285], ["Nb", "4e", 0.2197, 0.7247, 0.2204], ["Nb", "4e", 0.4033, 0.2226, 0.585], ["Se", "4e", 0.0064, 0.6408, 0.6309], ["Se", "4e", -0.0039, 0.1089, 0.0164], ["Se", "4e", 0.0649, 0.7066, 0.7985], ["Se", "4e", 0.0863, 0.5621, 0.16], ["Se", "4e", 0.1228, 0.2285, 0.5741], ["Se", "4e", 0.3326, 0.7192, 0.6181], ["Se", "4e", 0.3556, 0.6599, 0.3932], ["Se", "4e", 0.3628, 0.6029, 0.8215], ["Se", "4e", 0.3577, 0.1574, 0.4391], ["Se", "4e", 0.3853, 0.0846, 0.0666], ["Se", "4e", 0.3863, 0.0656, 0.6716], ["Se", "4e", 0.5016, 0.6782, 0.2464]], "relaxed_in": "PBE+D3", "starting_structure": "a measured one from the Crystallography Open Database", "before_relaxation": {"space_group": "P2_1/c", "cell": {"a": 9.575, "b": 13.172, "c": 16.83, "beta": 117.73}, "sites": [["Tl", "4e", 0.1076, 0.0904, 0.2336], ["Tl", "4e", 0.2391, 0.5797, 0.9969], ["Tl", "4e", 0.3253, 0.1179, 0.85], ["Cu", "4e", 0.1068, 0.1846, 0.4272], ["Nb", "4e", 0.2169, 0.7251, 0.2229], ["Nb", "4e", 0.4102, 0.222, 0.5837], ["Se", "4e", 0.0029, 0.6411, 0.6298], ["Se", "4e", 0.0041, 0.1147, 0.0177], ["Se", "4e", 0.0619, 0.7072, 0.8011], ["Se", "4e", 0.0881, 0.562, 0.1612], ["Se", "4e", 0.1307, 0.2258, 0.575], ["Se", "4e", 0.3333, 0.7203, 0.6204], ["Se", "4e", 0.3531, 0.6585, 0.3968], ["Se", "4e", 0.3597, 0.6012, 0.8231], ["Se", "4e", 0.3629, 0.1553, 0.4382], ["Se", "4e", 0.3916, 0.0844, 0.0617], ["Se", "4e", 0.3942, 0.0644, 0.6711], ["Se", "4e", 0.4973, 0.6792, 0.247]]}}, "measured": ["Measured at 175 K: a = 9.575 Å, b = 13.172 Å, c = 16.830 Å and β = 117.73° (McGuire et al., Chemistry of Materials, 2005; COD 4000525). The relaxed volume is 1.3% larger. In the measured cell, the relaxed fractional coordinates put every atom within 0.13 Å of its measured place."], "notes_on_the_results": {"notes": ["Relaxed Tl₃CuNb₂Se₁₂: space group P2_1/c, 72 atoms in the primitive cell, 26.44 Å³ per atom, 6.32 g/cm³", "Neighbours: Tl1 has 8 Se at 3.08 to 3.76 Å and 1 Cu at 3.57 Å [1 more Se at 4.04 Å]. Tl2 has 9 Se at 3.25 to 3.76 Å and 1 Cu at 3.74 Å [1 more Se at 4.02 Å]. Tl3 has 11 Se at 3.35 to 4.00 Å [1 more Se at 4.43 Å]. Cu has 4 Se (2 at 2.40, 1 at 2.45 and 1 at 2.51 Å) and 2 Nb at 2.89 and 2.96 Å [CuSe₄ tetrahedron, angles 92 to 118°]. Nb1 and Nb2 have 7 Se at 2.46 to 2.88 Å and 1 Cu at 2.89 to 2.96 Å [distorted NbSe₇ pentagonal bipyramid]. Se1 has 1 Cu at 2.51 Å, 2 Se at 2.53 and 2.77 Å, 1 Nb at 2.60 Å and 2 Tl at 3.38 and 3.45 Å. Se2 has 3 Se (1 at 2.44, 1 at 2.53 and 1 at 2.96 Å, the nearest two 91° apart) and 1 Tl at 3.35 Å. Se3 has 1 Nb at 2.58 Å, 3 Se (1 at 2.77, 1 at 3.02 and 1 at 3.04 Å) and 3 Tl (1 at 3.08, 1 at 3.41 and 1 at 3.63 Å). Se4 and Se9 have 1 Cu at 2.40 Å, 1 Nb at 2.46 to 2.47 Å (Cu–Se–Nb 73 to 75°) and 4 Tl at 3.17 to 3.76 Å. Se5 has 1 Se at 2.44 Å, 1 Cu at 2.45 Å, 1 Nb at 2.60 Å and 2 Tl at 3.68 and 3.72 Å. Se6, Se10 and Se11 have 1 Se at 2.40 to 2.45 Å, 1 Nb at 2.55 to 2.60 Å (Se–Se–Nb 62 to 64°) and 2 Tl at 3.25 to 3.56 Å. Se7 has 2 Se at 2.45 and 3.04 Å, 2 Nb at 2.66 and 2.73 Å and 3 Tl (1 at 3.66, 1 at 4.00 and 1 at 4.04 Å). Se8 has 2 Se at 2.40 and 3.02 Å, 2 Nb at 2.59 and 2.80 Å and 2 Tl at 3.35 and 3.64 Å. Se12 has 1 Se at 2.43 Å, 2 Nb at 2.59 and 2.88 Å and 3 Tl (1 at 3.76, 1 at 3.97 and 1 at 4.02 Å). The shortest Nb–Nb distance is 3.63 Å.", "DFT ends in this structure both from the starting structure and from a learned potential's guess.", "Formation energy: −0.430 eV per atom, from hcp Tl (space group P6_3/mmc), fcc Cu (space group Fm-3m), bcc Nb (space group Im-3m) and trigonal Se (space group P3_121).", "D3's coefficients for Tl aren't steady in this crystal. As its lengths go from 85% to 102%, their change moves D3's energy by 17.5 meV per atom, by the program s-dftd3. In our tests of HSE06+D3, crystals in which it moved by over 8 meV per atom typically came out 2% larger in volume than in r²SCAN+rVV10, and others 3% smaller. So this cell and its energy may be false.", "Magnetism: no moments survive from a start with parallel spins.", "Band gap (PBE+D3): 0.92 eV, indirect, from a point near k = (0.33, 0, −0.78) to a point near k = (0.47, 0.45, 0.09). At their nearest, the two edges' k-points lie 0.23 Å⁻¹ apart. The least direct gap is 0.96 eV, at Γ. Spin–orbit coupling, which is left out, may narrow or close this gap. In our tests on 202 insulators with thallium, pooled over methods from PBE and r²SCAN to hybrids and G₀W₀, it took 0.15 eV off the gap in the median, and up to 1.0. Here k is in the reciprocal axes of the conventional cell."], "on_the_method": {"caveats": ["D3's coefficients for Tl aren't steady in this crystal. As its lengths go from 85% to 102%, their change moves D3's energy by 17.5 meV per atom, by the program s-dftd3. In our tests of HSE06+D3, crystals in which it moved by over 8 meV per atom typically came out 2% larger in volume than in r²SCAN+rVV10, and others 3% smaller. So this cell and its energy may be false.", "D3's coefficients change steeply with this crystal's size, which may have given it a false cell, energy, modulus or magnetic order."]}}, "run_times": {"this_calculation": ["The learned potential PET-MAD, first guess at the structure, which DFT may not use (72 atoms): 20 s on 4 vCPUs (Intel Xeon).", "PBE+D3 single point, 4 runs (72 atoms): from 73 s (32 k-points) to 2.0 min (6 k-points, spin-polarised) on 16 vCPUs, summing to 6.6 min.", "PBE+D3 relaxation, 5 runs (72 atoms): from 1.8 min (6 k-points, 14 steps) to 2.3 min (24 k-points, 3 steps) on 16 vCPUs, summing to 10 min.", "PBE+D3 single point with band energies, 3 runs (72 atoms, 12 k-points): from 2.3 min (bands at 54 k-points) to 3.1 min (bands at 47 k-points) on 16 vCPUs, summing to 8.4 min.", "s-dftd3, D3 dispersion energies at several volumes (72 atoms): 2 s on 4 vCPUs (Intel Xeon).", "Together these used 6.7 vCPU-hours."]}}